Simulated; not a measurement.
{"formula": "Li2AgBiCl6", "space_group": "R3", "property": "refractive index and optical absorption", "method": {"name": "r²SCAN with spin–orbit coupling, by independent particles, with the shift that would give HSE06's gap without the coupling, and without excitons, local fields or phonons", "program": "dft", "known_error": "In our tests it missed 15 measured gaps of compounds of Tl, Pb or Bi by 0.4 eV on average, mostly too low, and eight refractive indices were 4% too high."}, "notes": ["Each transition is smeared by 0.1 eV, which limits how well an onset is placed.", "The remaining notes are on the crystal's structure and ground state.", "r²SCAN puts Cu's and Ag's filled d levels too high, so such a compound's gap is typically 1 to 2 eV too narrow, and can close.", "With spin–orbit coupling a gap in r²SCAN is usually too narrow, so it needn't be nearer the real one than the gap without."], "values": {"refractive_index_at_long_wavelengths": 1.99, "electronic_permittivity": 3.94, "refractive_index_at_589_nm": 2.07, "refractive_index_at_589_nm_by_polarisation": {"across c": 2.08, "along c": 2.05}, "birefringence_at_long_wavelengths": 0.027, "birefringence_at_589_nm": 0.03, "abbe_number": 15, "onset_of_direct_absorption_at_1_per_μm_eV": 3.63, "onset_above_band_gap_eV": 0.21, "onset_of_direct_absorption_at_10_per_μm_eV": 3.63, "direct_absorption_at_589_nm_per_μm": 0, "efficiency_of_an_ideal_solar_cell_0.5_μm_thick_by_direct_absorption_percent": 0.7}, "structure": {"cell": {"a": 6.672, "c": 18.049}, "sites": [["Li", "3a", 0, 0, 0], ["Li", "3a", 0, 0, 0.486], ["Ag", "3a", 0, 0, 0.2015], ["Bi", "3a", 0, 0, 0.6869], ["Cl", "9b", 0.0087, 0.6329, 0.2562], ["Cl", "9b", 0.0126, 0.3723, 0.7561]], "relaxed_in": "r²SCAN", "starting_structure": "a calculated one from the Alexandria database"}, "ground_state": {"method": "r²SCAN", "program": "dft", "energy_above_hull_meV_per_atom": 2, "magnetic_order": "none"}, "notes_on_the_results": {"notes": ["Every transition is moved up by 0.94 eV, which without the coupling would make the least direct gap 4.59 eV, as in HSE06. The coupling narrows r²SCAN's least direct gap by 0.95 eV, to 2.69 eV, which the shift makes 3.63 eV. It narrows r²SCAN's band gap by 0.80 eV, and the same change turns the 4.22 eV in HSE06 into 3.42 eV.", "Up to 11 eV, the mean ε₂, smoothed by 0.1 eV, has peaks of 2.9 at 3.8 eV, 2.6 at 4.3 eV, 3.8 at 5.6 eV and 3.5 at 7.0 eV.", "Without the coupling, by the same functional and shift, absorption would reach 1 per μm at 4.59 eV, which is 0.37 eV above its band gap of 4.22 eV; the index at 589 nm would be 2.00; the Abbe number would be 23.3; a film's efficiency would be 0.0%."]}, "run_times": {"this_property": ["r²SCAN single point (10 atoms, 50 k-points): 7 s on 4 vCPUs (Intel Xeon).", "HSE06 single point with band energies (10 atoms, 25 k-points, bands at 6 k-points): 18 s on 16 vCPUs (Intel Xeon).", "r²SCAN+SOC single point with band energies (10 atoms, 50 k-points, with a search for the band edges over many further k-points): 11 s on 16 vCPUs (Intel Xeon).", "r²SCAN+SOC single point with independent-particle optics (10 atoms, 100 k-points, 2,700-point k-mesh for the optics, 170 bands): 6.6 min on 16 vCPUs (Intel Xeon).", "r²SCAN single point with independent-particle optics (10 atoms, 100 k-points, 2,700-point k-mesh for the optics, 85 bands): 60 s on 16 vCPUs (Intel Xeon).", "r²SCAN single point with independent-particle optics (10 atoms, 98 k-points, 85 bands, k·p interpolation between the k-points): 46 s on 4 vCPUs (Intel Xeon).", "Together these used 2.2 vCPU-hours."]}}